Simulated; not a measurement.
{"formula": "CaAl2Te4", "space_group": "P4/nbm", "property": "point defect", "of": {"defect": "interstitial H"}, "method": {"name": "r²SCAN+rVV10 supercell at one k-point, searched from several starting structures in PBEsol, corrected for its size, and set against HSE06's band edges", "program": "VASP 6.6.1, with our DFT code for the band edges and the permittivity, and pydefect 0.10.1 for the correction", "known_error": "Hydrogen's levels were 0.07 eV from measured ones on average in eight semiconductors; formation energies were 0.5 eV off for Schottky and Frenkel pairs, nearly all in halides, and a like calculation of neutral oxygen vacancies was 0.8 eV off."}, "notes": ["Charges from +1 to −1 were calculated, in a supercell of 56 atoms whose images lie 13.2 Å apart. There, at one mean-value k-point, away from Γ, VASP relaxed nine defect structures with PBEsol, and then, with r²SCAN+rVV10, the best at each charge that the defect held. A relaxation stops, often at its first step in the second functional, once it is predicted to gain under 4 meV more in the first or 8 meV in the second, and that gain is counted. One that runs out of steps may have up to 50 meV left. The size correction (after Kumagai and Oba) uses a static permittivity of 12.2 to 12.9 by axis.", "H₂ is taken as no richer than at 1000 K and 1 bar, and all else is at 0 K.", "Only its likeliest places were calculated, so a lower one may have been missed. Only the nearest neighbours are listed, so longer bonds may be left out.", "The remaining notes are on the crystal's structure and ground state.", "The gap in r²SCAN+rVV10 is typically 20 to 30% too narrow, by our tests.", "With spin–orbit coupling a gap in r²SCAN+rVV10 is usually too narrow, so it needn't be nearer the real one than the gap without."], "values": {"host_band_gap_eV": 1.98, "stable_charges": [1, -1], "transition_levels": [{"charges": "+1/-1", "above_valence_band_eV": 1.2, "below_conduction_band_eV": 0.78}], "formation_energy_with_fermi_level_at_valence_band_top_eV": {"+1": 0.89, "-1": 3.29}, "formation_energy_with_fermi_level_in_mid_gap_eV": 1.88, "growth_for_these_energies": {"favours_the_defect": "most", "chemical_potentials_from_elements_at_0_K_eV": {"H": -0.71}, "in_equilibrium_with": ["H₂ gas at 1000 K and 1 bar"]}}, "structure": {"origin_choice": 2, "cell": {"a": 8.08, "c": 6.703}, "sites": [["Ca", "2a", 0.25, 0.25, 0], ["Al", "2c", 0.75, 0.25, 0], ["Al", "2d", 0.75, 0.25, 0.5], ["Te", "8m", 0.0725, 0.9275, 0.2474]], "relaxed_in": "r²SCAN+rVV10", "starting_structure": "a calculated one, made by putting other elements into a structure from the Materials Project or the Crystallography Open Database and relaxing it with the learned potential PET-OMat"}, "ground_state": {"method": "r²SCAN+rVV10", "program": "our DFT code", "energy_above_hull_meV_per_atom": 7, "magnetic_order": "none"}, "notes_on_the_results": {"notes": ["Aligned by the mean electrostatic potential, HSE06's valence-band top lies 0.25 eV below r²SCAN+rVV10's, and its conduction-band bottom 0.05 eV above r²SCAN+rVV10's, whose gap is 1.69 eV with the supercell's settings. These values leave out spin–orbit coupling, which narrows the ground state's gap by 0.12 eV. Unless it is said below, a deep level stays put while those edges move, so its depth changes by that edge's shift.", "The level (+1/−1) takes more than one electron at once (negative U), and there the charge 0 lies 0.75 eV higher by a hydrogen-like estimate.", "At a charge of +1, it has 1 Te at 1.72 Å. At a charge of −1, it has 2 Ca at 2.18 Å, and 2 Ca atoms have moved 1.2 Å towards it."]}, "run_times": {"this_property": ["Our DFT code, r²SCAN single point, 2 runs (14 atoms): 10 s (24 k-points) and 15 s (96 k-points) on 4 vCPUs (AMD EPYC).", "Our DFT code, r²SCAN single point with band energies (14 atoms, 24 k-points, bands at 53 k-points): 12 s on 16 vCPUs (AMD EPYC).", "Our DFT code, r²SCAN single point with band energies (14 atoms, 24 k-points, bands at 28 k-points): 20 s on 4 vCPUs (AMD EPYC).", "Our DFT code, HSE06 single point with band energies (14 atoms, 36 k-points, bands at 1 k-point): 53 s on 16 vCPUs (AMD EPYC).", "Our DFT code, r²SCAN single point with band energies (14 atoms, 54 k-points, bands at 4 k-points): 14 s on 4 vCPUs (Intel Xeon).", "Our DFT code, r²SCAN DFPT Γ-point phonons, permittivity and Born charges with their ground state (14 atoms, 36 k-points, further k-points of its own for the field's response): 1.8 min on 16 vCPUs (Intel Xeon).", "pydefect, finite-size charge corrections, 9 runs: 2 to 4 s each on 4 vCPUs, summing to 27 s.", "Its runs, timed or not, include those on the perfect crystal, and any on an element, but not those behind its hull of competing phases."]}}